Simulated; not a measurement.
{"title": "Ligand swap with a co-reactant, on α-cristobalite SiO₂(101) with 4.9 single silanols per nm²: first WCl₅ binds at O–H and loses Cl as HCl; and in this step BH₃ monomer swaps H for the grafted group's Cl", "sort": "ligand swap with a co-reactant", "process": "Steps of this sort occur in a co-reactant's half-cycle of atomic layer deposition. These molecules and this surface are one of many combinations that were calculated for comparison, and need not be a working process.", "equation": "O–WCl₄* + BH₃ → O–WHCl₃* + BH₂Cl", "notation": "A star marks what is bound to the surface. The atoms before a grafted atom count the surface's hydrogens that its ligands have taken, and it may be bonded to more. BH₃ arrives as a monomer. Such compounds can form dimers or chains, and the energies leave out what it takes to part those.", "surface": "α-cristobalite SiO₂(101) with 4.9 single silanols per nm², carrying the product of O–H* + WCl₅ → O–WCl₄* + HCl. Its W atom is bonded to one O and one OH of the face's own", "molecules": ["WCl₅, tungsten pentachloride", "BH₃, borane"], "series": [{"series": "on α-cristobalite SiO₂(101) with 4.9 single silanols per nm²: first MCl₅ binds at O–H and loses Cl as HCl; and in this step BH₃ monomer swaps H for the grafted group's Cl", "what_changes": "the central atom M", "here": "W"}, {"series": "on α-cristobalite SiO₂(101) with 4.9 single silanols per nm²: first WCl₅ binds at O–H and loses Cl as HCl; and in this step a molecule swaps H for the grafted group's Cl", "what_changes": "the molecule", "here": "BH₃ monomer"}], "method": {"slab": "The slab was cut from the bulk crystal, with two sheets of tetrahedra. Its lowest layers are held at the bulk's places, and their cut bonds are capped with H. Its top was annealed with the learned potential PET-MAD-S 1.6, and r²SCAN+rVV10 then chose among several forms. The cell has r²SCAN+rVV10's own lattice constants. For this record DFT relaxed all but the 40 held atoms of the slab's 116 (WSi₃₂H₁₅O₆₄Cl₄), in a periodic cell of 12.86 by 12.86 Å at 99° (1.63 nm²) that is 27.5 Å high.", "dft": "Plane-wave PAW DFT in our DFT code, with a cutoff of 540 eV (around which the plane waves fade out), the Γ point alone, Gaussian smearing of 0.01 eV and a dipole correction. Each gas is one molecule in a box, at the same cutoff. Structures were converged on r²SCAN+rVV10's own forces, to 0.03 eV/Å unless a doubt says otherwise, by our optimiser, in which a learned potential only chooses the next point. Each energy is then a single point with a search for lower electronic states, magnetic ones included. The values in HSE06-D3(BJ), rev-vdW-DF2 and RPBE are such single points on r²SCAN+rVV10's structures, and not those methods' own minima or saddles. RPBE has no dispersion term, so can put a state that dispersion binds, as it does a large adsorbed molecule, far too high.", "search": "Paths were searched with the potential PET-MAD (PET-MAD-S 1.6, learned from r²SCAN without spin), with D3(BJ) added. From 4 choices of reacting atoms it relaxed 336 poses with the bonds half made, tried to climb from 49 of them to saddles, and drove the bonds from 30 other starts, and found 26 paths, repeats included. A second learned potential made 160 further searches for saddles and relaxed 200 poses of the adsorbed gas. 7 of the lowest paths were then tried in DFT. The record gives one that runs downhill from the gas if there is one, and otherwise the lowest, preferring those without side reactions. Each saddle has a negative curvature in DFT, and was followed down on both sides. A lower path, or another reaction altogether, may exist. Any barrier between the gas and the path's start wasn't searched for in DFT.", "clusters": "A value “on a cluster” is the slab's in HSE06-D3(BJ), plus the named method's less HSE06-D3(BJ)'s on H12BCl4O3Si2W, which is cut from each structure around the reacting atoms, with H on its 7 cut bonds. A gas is its own cluster. Those runs are our DFT code's, all-electron and scalar-relativistic, with the functionals in x2c-TZVPPall with added diffuse functions, and with no counterpoise correction. Whatever the cluster leaves out, such as most of a molecule's binding by dispersion, stays the hybrid's. As a test of the cut, the change from r²SCAN+rVV10 to HSE06-D3(BJ) in the barrier differs by 0.02 eV between cluster and slab, or 2% of that value.", "zero_point_terms": "They are harmonic, from the vibrations of 12 atoms at and around the reacting bonds, with all the others held. Each is for r²SCAN+rVV10's own states, and needn't suit a method whose value is between others. ", "warnings": "The optimiser's points go through the program's interface for dynamics, which can warn of a trajectory's energy whenever the search jumps to an unrelated structure. A real change of electronic state at a given structure shows against its single point, and is then listed as a doubt."}, "known_errors": ["This sort of step hasn't been checked against measurements. Where 17 of our saddles' energies from the gas were set against experiments, mostly for small molecules on silicon and metals, r²SCAN+rVV10 was off by 0.38 eV on average (70% of their mean size), and too low in 16. On the same structures the error was 0.30 eV (55%) in rev-vdW-DF2, 0.28 eV (51%) in RPBE.", "In 97 random steps of this kind, searched with one potential, a second search with twice the tries found a path more than 0.1 eV lower, or one with no barrier, in 16, where barriers averaged 0.9 eV. Three slower ones hadn't ended, and neither search can find a mechanism that wasn't among its routes.", "On our structures, mostly of non-metals, VASP's single points repeated 133 of r²SCAN+rVV10's barriers to 0.008 eV on average (1% of their mean size), and 159 reaction energies to 0.012 eV (1%). A finer k-mesh moved such values by under 0.01 eV on average (under 1%), and by 0.17 eV at most.", "Energies are electronic ones, extrapolated to no smearing, with no zero-point, thermal or entropy terms and no spin–orbit coupling. They hold for this slab and coverage, and the slab's size wasn't varied for this case."], "doubts": ["Some of these results are doubtful; see the notes after them."], "reacting_bonds": {"site_and_mechanism": "through a ring of four atoms", "bonds_to_form": ["W112–H118", "B117–Cl114"], "bonds_to_break": ["H118–B117"], "bonds_free_to_break_or_stay": ["W112–Cl114"]}, "outcome": "Two saddles were found on the path. The path's largest rise is from intermediate 1 to the products apart.", "values": [{"quantity": "barrier", "definition": "The energy of saddle 2 less that of intermediate 1. It's the path's largest rise from a minimum to a later saddle.", "eV": {"r²SCAN+rVV10": 0.83, "HSE06-D3(BJ)": 0.74, "rev-vdW-DF2": 0.81, "RPBE": 0.73, "ωB97M-V on a cluster": 0.6}, "agreement": "The slab's 3 methods with dispersion span 0.09 eV, or 11% of r²SCAN+rVV10's value.", "zero_point_term_to_add_eV": {"r²SCAN+rVV10": -0.08}}, {"quantity": "saddle's energy from the gas", "definition": "The energy of saddle 2 less that of the reactants apart. It's negative where the saddle lies below the gas's level. In ωB97M-V on a cluster, another of the path's saddles or minima gives a larger value, which is the one given.", "eV": {"r²SCAN+rVV10": -0.15, "HSE06-D3(BJ)": -0.37, "rev-vdW-DF2": -0.13, "RPBE": -0.19, "ωB97M-V on a cluster": -0.25}, "agreement": "The slab's 3 methods with dispersion agree on the sign, and span 0.24 eV, or 160% of r²SCAN+rVV10's value. RPBE, without dispersion, has the same sign as r²SCAN+rVV10.", "zero_point_term_to_add_eV": {"r²SCAN+rVV10": 0.04}}, {"quantity": "reverse barrier, out of an earlier well", "definition": "The energy of saddle 1 less that of intermediate 1. It's the largest such rise on the way back from the path's end. Intermediate 1 comes before the step's own change is complete, and from the path's end back to it the largest rise is only 0.52 eV in r²SCAN+rVV10.", "eV": {"r²SCAN+rVV10": 0.67, "HSE06-D3(BJ)": 0.66, "rev-vdW-DF2": 0.62, "RPBE": 0.57, "ωB97M-V on a cluster": 0.64}, "agreement": "The slab's 3 methods with dispersion span 0.05 eV, or 7% of r²SCAN+rVV10's value.", "zero_point_term_to_add_eV": {"r²SCAN+rVV10": -0.04}}, {"quantity": "largest rise", "definition": "Each method's own largest rise from one state to a later one, between the reactants and the products, among the states that it calculated. In r²SCAN+rVV10 it's from intermediate 1 to the products apart.", "eV": {"r²SCAN+rVV10": 1.13, "HSE06-D3(BJ)": 1.04, "rev-vdW-DF2": 1.04, "RPBE": 0.73, "ωB97M-V on a cluster": 0.88}, "agreement": "The slab's 3 methods with dispersion span 0.09 eV, or 8% of r²SCAN+rVV10's value.", "zero_point_term_to_add_eV": {"r²SCAN+rVV10": -0.12}}, {"quantity": "adsorption energy", "definition": "The energy of intermediate 1 less that of the reactants apart. It's negative where the gas binds. In that state Cl114–B117 formed already, though none of the step's bonds has parted. The value includes a change of the surface's own, in which O104–W112 parted. Only places near the reacting sites were searched.", "eV": {"r²SCAN+rVV10": -0.98, "HSE06-D3(BJ)": -1.11, "rev-vdW-DF2": -0.94, "RPBE": -0.91, "ωB97M-V on a cluster": -0.89}, "agreement": "The slab's 3 methods with dispersion agree on the sign, and span 0.17 eV, or 17% of r²SCAN+rVV10's value. RPBE, without dispersion, has the same sign as r²SCAN+rVV10.", "zero_point_term_to_add_eV": {"r²SCAN+rVV10": 0.12}}, {"quantity": "reaction energy", "definition": "The energy of the products apart less that of the reactants apart. It's negative where the step releases energy. The surface after was relaxed from this path's end, and may not be in its lowest form.", "eV": {"r²SCAN+rVV10": 0.15, "HSE06-D3(BJ)": -0.07, "rev-vdW-DF2": 0.09, "RPBE": -0.52, "ωB97M-V on a cluster": -0.01}, "agreement": "The slab's 3 methods with dispersion disagree on the sign, and span 0.22 eV, or 147% of r²SCAN+rVV10's value. RPBE, without dispersion, has the opposite sign to r²SCAN+rVV10.", "zero_point_term_to_add_eV": {"r²SCAN+rVV10": 0.0}}, {"quantity": "reaction energy to the lowest product found", "definition": "The same equation's energy, to the lowest product of a separate search over sites and conformers, which a learned potential proposed and DFT relaxed. No path to that product was calculated. This case's series take this value. Its route or site, before it relaxed: through a ring of four atoms. In it W112 is bonded to H118, O98, Cl116, Cl114, Cl115 and O104; H118 is bonded to W112. It's the lower of the two in r²SCAN+rVV10, but in HSE06-D3(BJ) and RPBE the product of the plain reaction energy lies lower.", "eV": {"r²SCAN+rVV10": 0.07, "HSE06-D3(BJ)": 0.0, "rev-vdW-DF2": 0.06, "RPBE": -0.18}, "agreement": "The slab's 3 methods with dispersion span 0.07 eV. RPBE, without dispersion, has the opposite sign to r²SCAN+rVV10."}, {"quantity": "reaction energy before anything leaves", "definition": "The energy of the path's end less that of the reactants apart.", "eV": {"r²SCAN+rVV10": -0.67, "HSE06-D3(BJ)": -0.94, "rev-vdW-DF2": -0.65, "RPBE": -0.71, "ωB97M-V on a cluster": -0.84}, "agreement": "The slab's 3 methods with dispersion agree on the sign, and span 0.29 eV, or 43% of r²SCAN+rVV10's value. RPBE, without dispersion, has the same sign as r²SCAN+rVV10.", "zero_point_term_to_add_eV": {"r²SCAN+rVV10": 0.1}}, {"quantity": "desorption energy of what leaves", "definition": "The energy of the products apart less that of the path's end. It includes the surface's relaxation afterwards, and no barrier to it was searched for.", "eV": {"r²SCAN+rVV10": 0.82, "HSE06-D3(BJ)": 0.88, "rev-vdW-DF2": 0.74, "RPBE": 0.19, "ωB97M-V on a cluster": 0.83}, "agreement": "The slab's 3 methods with dispersion agree on the sign, and span 0.14 eV, or 17% of r²SCAN+rVV10's value. RPBE, without dispersion, has the same sign as r²SCAN+rVV10.", "zero_point_term_to_add_eV": {"r²SCAN+rVV10": -0.1}}], "rate_constants": {"about": "log₁₀ of rates in s⁻¹ over one saddle at one site, by harmonic transition-state theory. Each takes its method's energies, and r²SCAN+rVV10's quantum vibrations of the atoms that the zero-point terms cover, with those under 50 cm⁻¹ raised to that. The spread is that of the methods with dispersion. It isn't the whole error, since tunnelling, other paths, anharmonic motion and the other atoms' entropy are left out. None is given where a barrier is too low for the theory, or from a molecule that the method binds by under 3kT. They haven't been checked against measurements, and aren't rates of growth or etching.", "tables": [{"of": "From the gas over saddle 2. It's for a free site and an ideal gas at 1 Torr, and holds while adsorbed molecules mostly desorb again. None is given where they would mostly fill the site. In ωB97M-V on a cluster another saddle or minimum gives a larger rise, so there the step is probably slower. The products lie above this saddle, so the whole step can be far slower.", "rates": [{"celsius": 300, "log10_per_second": {"r²SCAN+rVV10": null, "HSE06-D3(BJ)": null, "rev-vdW-DF2": 5.1, "RPBE": null, "ωB97M-V on a cluster": null}}, {"celsius": 400, "log10_per_second": {"r²SCAN+rVV10": null, "HSE06-D3(BJ)": null, "rev-vdW-DF2": 5.0, "RPBE": null, "ωB97M-V on a cluster": null}}]}, {"of": "From intermediate 1 over saddle 2. The molecule can desorb instead, so this doesn't rank gases by how readily they react. The products lie above this saddle, so the whole step can be far slower.", "rates": [{"celsius": 100, "log10_per_second": {"r²SCAN+rVV10": 3.7, "HSE06-D3(BJ)": 4.9, "rev-vdW-DF2": 4.0, "RPBE": 5.1, "ωB97M-V on a cluster": 6.8}, "spread_in_decades": 3.1}, {"celsius": 200, "log10_per_second": {"r²SCAN+rVV10": 6.0, "HSE06-D3(BJ)": 6.9, "rev-vdW-DF2": 6.2, "RPBE": 7.1, "ωB97M-V on a cluster": 8.4}, "spread_in_decades": 2.4}, {"celsius": 300, "log10_per_second": {"r²SCAN+rVV10": 7.5, "HSE06-D3(BJ)": 8.3, "rev-vdW-DF2": 7.6, "RPBE": 8.4, "ωB97M-V on a cluster": 9.5}, "spread_in_decades": 2.0}, {"celsius": 400, "log10_per_second": {"r²SCAN+rVV10": 8.5, "HSE06-D3(BJ)": 9.2, "rev-vdW-DF2": 8.6, "RPBE": 9.3, "ωB97M-V on a cluster": 10.2}, "spread_in_decades": 1.7}]}, {"of": "Backwards from intermediate 1 over saddle 1.", "rates": [{"celsius": 100, "log10_per_second": {"r²SCAN+rVV10": 4.4, "HSE06-D3(BJ)": 4.6, "rev-vdW-DF2": 5.0, "RPBE": 5.8, "ωB97M-V on a cluster": 4.8}, "spread_in_decades": 0.6}, {"celsius": 200, "log10_per_second": {"r²SCAN+rVV10": 6.3, "HSE06-D3(BJ)": 6.5, "rev-vdW-DF2": 6.8, "RPBE": 7.4, "ωB97M-V on a cluster": 6.6}, "spread_in_decades": 0.5}, {"celsius": 300, "log10_per_second": {"r²SCAN+rVV10": 7.5, "HSE06-D3(BJ)": 7.7, "rev-vdW-DF2": 7.9, "RPBE": 8.4, "ωB97M-V on a cluster": 7.8}, "spread_in_decades": 0.4}, {"celsius": 400, "log10_per_second": {"r²SCAN+rVV10": 8.4, "HSE06-D3(BJ)": 8.5, "rev-vdW-DF2": 8.7, "RPBE": 9.2, "ωB97M-V on a cluster": 8.6}, "spread_in_decades": 0.3}]}]}, "notes": ["The first search's path had its top at -0.09 eV from the reactants apart in r²SCAN+rVV10, and a saddle at which none of the step's bonds was clearly changing. So the search was repeated from another seed. This record gives the second path. The first's last energy is +0.19 eV.", "HSE06-D3(BJ)'s values, and those on a cluster that build on them, are less sure, since the program warned of intermediate 1 (dispersion reference change)."], "states": {"about": "All of these are r²SCAN+rVV10's, unless a key names another method. An atom's number is its place in the cell, and a bonded neighbour is any atom within about 1.3 times the sum of the covalent radii, which at a saddle can be a mere contact. Energies count from the surface before the step, with any arriving gas far away. An imaginary wavenumber is from DFT's curvature along a direction that the optimiser's model gave, so its size is a lower limit. Stiff vibrations are the harmonic ones above 1300 cm⁻¹, of the atoms around the reacting bonds alone. Atoms' moments are Hirshfeld's. A slab's gap and edges are those of the whole thin slab at its k-points, surface states and underside included, so they aren't the material's own. Where a molecule has no bound empty level, its LUMO is a state of its box. The dipole is the whole cell's, and is positive where its positive end is on top.", "in_order": [{"state": "the surface before the step", "is": "a minimum", "lengths_Å": {"W112–Cl114": 2.33}, "stiff_vibrations_per_cm": [3472], "bonded_neighbours_Å": {"W112": "O98 1.86, O104 2.32, Cl113 2.25, Cl116 2.28, Cl114 2.33, Cl115 2.36", "Cl114": "W112 2.33"}, "bader_charges_e": {"W112": 2.48, "Cl114": -0.52}, "moments_muB": {"cell": 1.0, "W112": 0.74}, "gap_eV": {"r²SCAN+rVV10": 0.96, "HSE06-D3(BJ)": 2.03}, "band_edges_from_the_vacuum_eV": {"r²SCAN+rVV10": {"highest_filled": -5.93, "lowest_empty": -4.97}, "HSE06-D3(BJ)": {"highest_filled": -6.7, "lowest_empty": -4.67}}, "dipole_e_Å": -0.51}, {"state": "the arriving gas", "is": "a molecule of BH₃", "lengths_Å": {"H118–B117": 1.19}, "stiff_vibrations_per_cm": [2565, 2691, 2692], "bonded_neighbours_Å": {"B117": "H119 1.19, H120 1.19, H118 1.19", "H118": "B117 1.19"}, "bader_charges_e": {"B117": 1.93, "H118": -0.65}, "homo_lumo_gap_eV": {"r²SCAN+rVV10": 6.27, "HSE06-D3(BJ)": 7.17}}, {"state": "the path's start", "is": "a minimum", "energy_eV": -0.45, "lengths_Å": {"W112–H118": 4.05, "B117–Cl114": 2.07, "H118–B117": 1.2, "W112–Cl114": 2.4}, "stiff_vibrations_per_cm": [2458, 2564, 2618, 3805], "bonded_neighbours_Å": {"W112": "O98 1.80, Cl113 2.23, Cl116 2.24, Cl115 2.31, Cl114 2.40", "Cl114": "B117 2.07, W112 2.40", "B117": "H120 1.20, H118 1.20, H119 1.21, Cl114 2.07", "H118": "B117 1.20"}, "bader_charges_e": {"W112": 2.4, "Cl114": -0.54, "B117": 1.86, "H118": -0.63, "sum over the atoms from the gas": -0.06}, "moments_muB": {"cell": 1.0, "W112": 0.74}, "gap_eV": {"r²SCAN+rVV10": 1.1, "HSE06-D3(BJ)": 2.15}, "dipole_e_Å": -0.27, "other_bonds_since_the_reactants": "O104–W112 parted"}, {"state": "saddle 1", "is": "a saddle", "energy_eV": -0.31, "lengths_Å": {"W112–H118": 2.83, "B117–Cl114": 2.05, "H118–B117": 1.21, "W112–Cl114": 2.42}, "angles_deg": {"B117–H118–W112": 102, "Cl114–W112–H118": 59, "H118–B117–Cl114": 103, "W112–Cl114–B117": 95}, "imaginary_wavenumber_per_cm": 138, "stiff_vibrations_per_cm": [2462, 2512, 2608, 3825], "bonded_neighbours_Å": {"W112": "O98 1.79, Cl116 2.25, Cl113 2.25, Cl115 2.31, Cl114 2.42", "Cl114": "B117 2.05, W112 2.42", "B117": "H119 1.19, H120 1.21, H118 1.21, Cl114 2.05", "H118": "B117 1.21"}, "bader_charges_e": {"W112": 2.41, "Cl114": -0.56, "B117": 1.87, "H118": -0.64}, "moments_muB": {"cell": 1.0, "W112": 0.73}, "gap_eV": {"r²SCAN+rVV10": 0.81, "HSE06-D3(BJ)": 1.88}, "dipole_e_Å": -0.32, "other_bonds_since_the_reactants": "O104–W112 parted"}, {"state": "intermediate 1", "is": "a minimum", "energy_eV": -0.98, "lengths_Å": {"W112–H118": 1.9, "B117–Cl114": 1.93, "H118–B117": 1.3, "W112–Cl114": 2.46}, "stiff_vibrations_per_cm": [1444, 2040, 2596, 2706, 3776], "bonded_neighbours_Å": {"W112": "O98 1.81, H118 1.90, Cl115 2.27, Cl116 2.31, Cl113 2.32, Cl114 2.46", "Cl114": "B117 1.93, W112 2.46", "B117": "H119 1.19, H120 1.19, H118 1.30, Cl114 1.93", "H118": "B117 1.30, W112 1.90"}, "bader_charges_e": {"W112": 2.4, "Cl114": -0.58, "B117": 1.88, "H118": -0.56}, "moments_muB": {"cell": 1.0, "W112": 0.74}, "gap_eV": {"r²SCAN+rVV10": 1.19, "HSE06-D3(BJ)": 2.26}, "dipole_e_Å": -0.29, "other_bonds_since_the_reactants": "O104–W112 parted"}, {"state": "saddle 2", "is": "a saddle", "energy_eV": -0.15, "lengths_Å": {"W112–H118": 1.69, "B117–Cl114": 1.75, "H118–B117": 2.33, "W112–Cl114": 3.78}, "angles_deg": {"B117–H118–W112": 128, "Cl114–W112–H118": 47, "H118–B117–Cl114": 89, "W112–Cl114–B117": 72}, "imaginary_wavenumber_per_cm": 59, "stiff_vibrations_per_cm": [2013, 2614, 2731, 3773], "bonded_neighbours_Å": {"W112": "H118 1.69, O98 1.79, Cl115 2.28, Cl113 2.30, Cl116 2.30", "Cl114": "B117 1.75", "B117": "H119 1.19, H120 1.19, Cl114 1.75", "H118": "W112 1.69"}, "bader_charges_e": {"W112": 2.27, "Cl114": -0.72, "B117": 1.98, "H118": -0.28}, "moments_muB": {"cell": 1.0, "W112": 0.75}, "gap_eV": {"r²SCAN+rVV10": 1.38, "HSE06-D3(BJ)": 2.47}, "dipole_e_Å": -0.22, "other_bonds_since_the_reactants": "O104–W112 parted"}, {"state": "the path's end", "is": "a minimum", "energy_eV": -0.67, "lengths_Å": {"W112–H118": 1.68, "B117–Cl114": 1.85, "H118–B117": 5.01, "W112–Cl114": 4.82}, "stiff_vibrations_per_cm": [2080, 2480, 2612, 3773], "bonded_neighbours_Å": {"W112": "H118 1.68, O98 1.80, Cl115 2.28, Cl116 2.30, Cl113 2.31", "Cl114": "B117 1.85", "B117": "H119 1.19, H120 1.21, O107 1.62, Cl114 1.85", "H118": "W112 1.68"}, "bader_charges_e": {"W112": 2.26, "Cl114": -0.74, "B117": 2.03, "H118": -0.24}, "moments_muB": {"cell": 1.0, "W112": 0.76}, "gap_eV": {"r²SCAN+rVV10": 1.21, "HSE06-D3(BJ)": 2.3}, "dipole_e_Å": -0.51, "other_bonds_since_the_reactants": "O107–B117 formed, and O104–W112 parted"}, {"state": "the surface after the step", "is": "a minimum", "lengths_Å": {"W112–H118": 1.68}, "stiff_vibrations_per_cm": [2077, 3769], "bonded_neighbours_Å": {"W112": "H118 1.68, O98 1.79, Cl115 2.28, Cl116 2.30, Cl113 2.31", "H118": "W112 1.68"}, "bader_charges_e": {"W112": 2.26, "H118": -0.25}, "moments_muB": {"cell": 1.0, "W112": 0.76}, "gap_eV": {"r²SCAN+rVV10": 1.25, "HSE06-D3(BJ)": 2.33}, "band_edges_from_the_vacuum_eV": {"r²SCAN+rVV10": {"highest_filled": -5.81, "lowest_empty": -4.56}, "HSE06-D3(BJ)": {"highest_filled": -6.53, "lowest_empty": -4.2}}, "dipole_e_Å": -0.24, "other_bonds_since_the_reactants": "O104–W112 parted"}, {"state": "the leaving gas", "is": "a molecule of BH₂Cl", "lengths_Å": {"B117–Cl114": 1.74}, "stiff_vibrations_per_cm": [2607, 2718], "bonded_neighbours_Å": {"Cl114": "B117 1.74", "B117": "H120 1.19, H119 1.19, Cl114 1.74"}, "bader_charges_e": {"Cl114": -0.72, "B117": 1.99}, "homo_lumo_gap_eV": {"r²SCAN+rVV10": 5.09, "HSE06-D3(BJ)": 6.01}}]}, "structures": {"about": "Positions in Å of the reacting groups and the atoms that hold them, with the vacuum along +z. The slab is periodic in its plane, so two bonded atoms may be printed a cell apart. The minima and saddles are r²SCAN+rVV10's.", "the path's start": "O98 1.27 11.16 13.89; O107 -0.74 5.20 14.17; W112 1.42 10.94 15.67; Cl113 -0.20 11.67 17.02; Cl114 0.24 8.85 15.54; Cl115 2.60 12.89 16.04; Cl116 3.09 9.76 16.57; B117 -1.76 8.87 16.09; H118 -1.67 8.86 17.28; H119 -2.09 7.81 15.60; H120 -2.19 9.86 15.57", "saddle 1": "O98 1.27 11.05 13.89; O107 -0.71 5.20 14.19; W112 0.77 10.92 15.61; Cl113 -1.08 12.15 15.96; Cl114 -0.54 9.00 14.94; Cl115 2.09 12.69 16.28; Cl116 1.89 9.60 17.03; B117 -1.62 8.90 16.68; H118 -1.02 9.66 17.40; H119 -1.50 7.75 16.96; H120 -2.69 9.32 16.33", "saddle 2": "O98 1.22 11.07 13.89; O107 -0.71 5.18 14.19; W112 1.40 11.29 15.66; Cl113 -0.52 12.42 16.20; Cl114 -1.17 8.58 15.11; Cl115 2.66 13.04 16.42; Cl116 3.16 9.88 16.12; B117 0.05 7.96 16.20; H118 0.66 10.16 16.68; H119 1.09 7.65 15.74; H120 -0.24 7.86 17.35", "the path's end": "O98 1.15 11.12 13.82; O107 -0.51 5.00 14.16; W112 1.21 11.29 15.61; Cl113 -0.77 12.43 15.96; Cl114 -1.43 7.26 15.46; Cl115 2.36 12.91 16.71; Cl116 2.91 9.79 16.00; B117 -1.19 5.43 15.57; H118 0.36 10.11 16.45; H119 -0.40 5.13 16.42; H120 -2.24 4.84 15.61"}, "notes_on_the_results": {"doubts": ["Another proposed path, which might be lower, came to nothing in DFT. The path has a hump, beyond which no minimum was found."]}, "run_times": ["search for the lowest product with the learned potential PET-MAD and D3(BJ), 2 runs (118 to 120 atoms): 335 to 399 s each on 16 vCPUs (AMD EPYC).", "first guesses at the step's saddles with the learned potential PET-MAD and D3(BJ), 3 runs (118 to 120 atoms): 386 to 503 s each on 16 vCPUs (AMD EPYC).", "relaxations with a learned potential, and not DFT, 4 runs (116 to 120 atoms): 19 to 47 s each on one shared H100.", "checks of the proposed structures with the learned potential PET-MAD and D3(BJ), 4 runs (118 to 120 atoms): 37 to 545 s each on 8 vCPUs (AMD EPYC, Intel Xeon).", "r²SCAN+rVV10 relaxation in our DFT code, with the learned potential PET-MAD choosing the steps, 29 runs (112 to 120 atoms): 32 to 878 s each on 16 vCPUs (AMD EPYC, Intel Xeon).", "r²SCAN+rVV10 single point in our DFT code, with a search for lower electronic states, 37 runs (112 to 120 atoms): 43 to 468 s each on 16 vCPUs (AMD EPYC, AMD EPYC 9755, Intel Xeon, Intel Xeon 6975P-C).", "r²SCAN+rVV10 relaxation of a molecule in our DFT code, with the learned potential PET-MAD choosing the steps, 4 runs (4 to 6 atoms): 19 to 123 s each on 8 vCPUs (AMD EPYC, Intel Xeon).", "r²SCAN+rVV10 single point of a molecule in our DFT code, with a search for lower electronic states, 4 runs (4 to 6 atoms): 20 to 49 s each on 8 vCPUs (AMD EPYC, AMD EPYC 9755).", "search for the step's paths with the learned potential PET-MAD and D3(BJ), 2 runs (120 atoms): 5,950 to 5,990 s each on 16 vCPUs (Intel Xeon).", "searches for saddles and their ends with a learned potential, and not DFT, 6 runs (120 atoms): 54 to 475 s each on one shared H100.", "turning groups about their bonds, with no energies, 2 runs: 2 to 4 s each on 4 vCPUs (AMD EPYC, Intel Xeon).", "r²SCAN+rVV10 search for saddles and their ends in our DFT code, with the learned potential PET-MAD choosing the steps, 2 runs (120 atoms): 12,237 to 12,248 s each on 16 vCPUs (AMD EPYC).", "rev-vdW-DF2 single point in our DFT code, with a search for lower electronic states, 4 runs (116 atoms): 67 to 117 s each on 16 vCPUs (AMD EPYC).", "RPBE single point in our DFT code, with a search for lower electronic states, 4 runs (116 atoms): 56 to 76 s each on 16 vCPUs (AMD EPYC, Intel Xeon).", "HSE06-D3(BJ) single point in our DFT code, with a search for lower electronic states, 3 runs (116 atoms): 17 to 30 s each on one H100.", "rev-vdW-DF2 single point of a molecule in our DFT code, with a search for lower electronic states, 3 runs (4 atoms): 15 to 22 s each on 8 vCPUs (AMD EPYC, Intel Xeon).", "RPBE single point of a molecule in our DFT code, with a search for lower electronic states, 3 runs (4 atoms): 9 to 12 s each on 8 vCPUs (AMD EPYC).", "HSE06-D3(BJ) single point of a molecule in our DFT code, with a search for lower electronic states, 3 runs (4 atoms): 16 to 22 s each on 8 vCPUs (AMD EPYC, Intel Xeon).", "HSE06-D3(BJ) single point in our DFT code, with a search for lower electronic states (116 atoms): 20 s on one H200.", "rev-vdW-DF2 single points on 4 structures in our DFT code, with a search for lower electronic states (120 atoms): 520 s on 16 vCPUs (AMD EPYC).", "RPBE single points on 4 structures in our DFT code, with a search for lower electronic states (120 atoms): 226 s on 16 vCPUs (AMD EPYC).", "HSE06-D3(BJ) single points on 4 structures in our DFT code, with a search for lower electronic states (120 atoms): 80 s on one H100.", "r²SCAN+rVV10 force constants by finite differences in our DFT code, 12 runs (116 to 120 atoms): 757 to 2,955 s each on 16 vCPUs (AMD EPYC, AMD EPYC 9755, Intel Xeon, Intel Xeon 6975P-C).", "r²SCAN+rVV10 force constants by finite differences in our DFT code, 3 runs (4 atoms): 62 to 109 s each on 8 vCPUs (AMD EPYC, Intel Xeon).", "rev-vdW-DF2 single points on 6 structures in our DFT code, with a search for lower electronic states (120 atoms): 690 s on 16 vCPUs (Intel Xeon).", "RPBE single points on 6 structures in our DFT code, with a search for lower electronic states (120 atoms): 309 s on 16 vCPUs (AMD EPYC).", "HSE06-D3(BJ) single points on 6 structures in our DFT code, with a search for lower electronic states (120 atoms): 110 s on one H100.", "single points of a molecule or a capped cluster in HSE06-D3(BJ), ωB97M-V, r²SCAN+rVV10, in a triple-zeta basis, in our DFT code, 9 runs (4 to 23 atoms): 4 to 164 s each on 8 vCPUs (AMD EPYC, Intel Xeon)."]}